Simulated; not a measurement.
{"formula": "CaZnSnAs2", "space_group": "Cmc2_1", "property": "refractive index and optical absorption", "method": {"name": "r²SCAN by independent particles, moved to HSE06's gap, without excitons, local fields, phonons or spin–orbit coupling", "program": "dft", "known_error": "In our tests on 54 crystals with direct gaps over 1.2 eV, it missed the refractive index measured below the gap by 3% on average, while Abbe numbers were about a quarter too high, and absorption near the edge was often only half the measured."}, "notes": ["The onsets share the error of HSE06's gap. In our tests on 150 semiconductors to which it gave 1 to 4 eV, HSE06 missed the measured gap by 0.3 eV on average, and was up to about 1 eV too narrow in ionic ones."], "caution": "Some of these results are doubtful; see the notes after them.", "structure": {"cell": {"a": 4.095, "b": 14.641, "c": 8.237}, "sites": [["Ca", "4a", 0, 0.1757, 0], ["Zn", "4a", 0, 0.3967, 0.1929], ["Sn", "4a", 0, 0.0841, 0.3632], ["As", "4a", 0, 0.1957, 0.6355], ["As", "4a", 0, 0.4746, 0.4678]], "relaxed_in": "r²SCAN", "starting_structure": "a calculated one from the Open Quantum Materials Database"}, "values": {"refractive_index_at_long_wavelengths": 3.53, "electronic_permittivity": 12.5, "refractive_index_at_589_nm": 4.68, "refractive_index_at_589_nm_by_polarisation": {"along a": 4.58, "along b": 4.3, "along c": 5.12}, "birefringence_at_long_wavelengths": 0.106, "birefringence_at_589_nm": 0.815, "abbe_number": null, "onset_of_direct_absorption_at_1_per_μm_eV": 1.5, "onset_above_band_gap_eV": 0.28, "onset_of_direct_absorption_at_10_per_μm_eV": 2.05, "direct_absorption_at_589_nm_per_μm": 13, "efficiency_of_an_ideal_solar_cell_0.5_μm_thick_by_direct_absorption_percent": 26.9}, "ground_state": {"method": "r²SCAN", "program": "dft", "energy_above_hull_meV_per_atom": 84, "magnetic_order": "none"}, "notes_on_the_results": {"notes": ["Every transition is moved up by 0.17 eV, which makes the least direct gap 1.32 eV, as in HSE06. The band gap in HSE06 is 1.22 eV, and without phonons nothing is absorbed between the two.", "The transition across r²SCAN's least direct gap, at Γ, is weak: its Kane energy 2|p|²/m is 0.71 eV, as a mean over polarisations (0.00 along a, 2.1 along b and 0.00 along c). The first transition at that point whose mean Kane energy is 1 eV or more lies 0.41 eV higher.", "Some polarisation reaches 1 per μm at 1.33 eV, and at 1.70 eV all of them do, a spread of 0.36 eV. By axis, it is first reached at 1.70 eV along a, 1.33 eV along b and 1.49 eV along c. In between, the strongest absorption falls back to 1.8 per μm, at 1.49 eV.", "Up to 8 eV, the mean ε₂, smoothed by 0.1 eV, has a peak of 23 at 3.5 eV.", "Light of 589 nm lies above the direct gap, so the index there is the real part of a complex one, which we haven't tested and which can change fast with the wavelength. The mean index rises by 0.0181 from 656 to 486 nm, for an Abbe number of 203.8, which doesn't count, since the crystal absorbs at or near those wavelengths.", "Sunlight (AM1.5G) offers 38.9 mA/cm² above the band gap of 1.22 eV, of which a film 500 nm thick on a mirror, with no reflection at its front, absorbs 31.7 by direct transitions. With only the radiative loss of a perfect absorber with that gap, a film's efficiency would be 26.9%.", "The remaining notes are on the crystal's structure and ground state.", "At its size, the gap in r²SCAN is typically 20 to 40% too narrow, by our tests, and can be under half the real one."]}, "run_times": {"this_property": ["HSE06 single point with band energies (10 atoms, 80 k-points, bands at 3 k-points): 41 s on 16 vCPUs (AMD EPYC).", "r²SCAN single point with independent-particle optics (10 atoms, 80 k-points, 122 bands, k·p interpolation between the k-points): 69 s on 4 vCPUs (AMD EPYC).", "r²SCAN single point with independent-particle optics (10 atoms, 80 k-points, 1 k-point for the optics, 26 empty bands): 30 s on 4 vCPUs (AMD EPYC).", "Together these used 18 vCPU-minutes."]}}